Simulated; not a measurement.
{"formula": "Zn4Si2O7(OH)2·H2O", "space_group": "Imm2", "property": "relaxed structure and ground state", "method": {"name": "vdW-DF3-opt2", "program": "VASP 6.6.1", "in_general": "The crystal is relaxed with density functional theory in VASP, a plane-wave PAW code, using vdW-DF3-opt2, a nonlocal van der Waals functional, with spin. DFT starts from a learned potential's guess (PET-MAD or PET-OMat) where that lies near the starting structure, and from the starting structure too where the guess goes far. A few collinear magnetic orders are tried wherever a moment survives, and the relaxation keeps the starting symmetry unless such an order lowers it. All this is at 0 K, for perfectly ordered crystals, without zero-point energy, spin–orbit coupling or a Hubbard U. VASP gives the energies, forces and stresses, and our own optimiser moves the atoms and the cell, with the stress corrected for the finite cutoff."}, "notes": ["Its formula, as written here, counts as 2 formula units."], "structure": {"cell": {"a": 8.447, "b": 10.773, "c": 5.103}, "sites": [["Zn", "8e", 0.2038, 0.1614, 0], ["H", "4c", 0.3799, 0, 0.1768], ["H", "4c", 0.4103, 0, 0.6494], ["Si", "4d", 0, 0.1462, 0.5071], ["O", "2a", 0, 0, 0.5984], ["O", "2b", 0, 0.5, 0.0264], ["O", "4c", 0.3076, 0, 0.0265], ["O", "4d", 0, 0.164, 0.1897], ["O", "8e", 0.161, 0.2057, 0.6342]], "relaxed_in": "vdW-DF3-opt2", "starting_structure": "a measured one from the Crystallography Open Database", "before_relaxation": {"space_group": "Imm2", "cell": {"a": 8.367, "b": 10.73, "c": 5.115}, "sites": [["Zn", "8e", 0.2047, 0.1613, 0], ["H", "4c", 0.374, 0, 0.1904], ["H", "4c", 0.4256, 0, 0.6432], ["Si", "4d", 0, 0.1465, 0.5076], ["O", "2a", 0, 0, 0.5912], ["O", "2b", 0, 0.5, 0.0195], ["O", "4c", 0.305, 0, 0.041], ["O", "4d", 0, 0.1669, 0.1938], ["O", "8e", 0.1602, 0.2055, 0.6362]]}}, "values": {"volume_Å3_per_atom": 11.61, "density_g_per_cm3": 3.45, "formation_energy_eV_per_atom": -1.821, "band_gap_eV": 3.17, "least_direct_gap_eV": 3.33, "magnetic_order": "none"}, "measured": ["Measured at an unlisted temperature: a = 8.367 Å, b = 10.730 Å and c = 5.115 Å (Zeitschrift für Kristallographie, 1977; COD 9008269). The relaxed volume is 1.1% larger. In the measured cell, the relaxed fractional coordinates put every atom but H within 0.07 Å of its measured place, and every H within 0.14 Å. A measured place of H is often rough, above all where it was found with X-rays, which hardly see H and put it too near the atom that it is bonded to."], "notes_on_the_results": {"notes": ["Relaxed Zn₄Si₂O₇(OH)₂·H₂O (its formula unit is taken as Zn₂H₂SiO₅): space group Imm2, 20 atoms in the primitive cell, 11.61 Å³ per atom, 3.45 g/cm³", "Neighbours: Zn has 4 O (1 at 1.95, 2 at 1.96 and 1 at 1.98 Å) [ZnO₄ tetrahedron, angles 105 to 112°]. H1 and H2 have 1 O at 0.98 Å, and face 1 O at 2.05 to 2.11 Å (O–H···O 154 to 171°). Si has 4 O (1 at 1.63 and 3 at 1.64 Å) [SiO₄ tetrahedron, angles 105 to 113°]. O1 has 2 Si at 1.64 Å (147° apart). O2 has 2 H at 0.98 Å (101° apart). O3 has 1 H at 0.98 Å and 2 Zn at 1.95 Å (Zn–O–Zn 126°). O4 and O5 have 1 Si at 1.63 to 1.64 Å and 2 Zn at 1.96 to 1.98 Å. The shortest Zn–Si distance is 3.05 Å, Si–Si 3.15 Å and Zn–Zn 3.28 Å.", "Formation energy: −1.821 eV per atom, from hcp Zn (space group P6_3/mmc), H₂ molecules, Si (space group Fd-3m) and O₂ molecules.", "Magnetism: no moments survive from a start with parallel spins.", "Band gap (vdW-DF3-opt2): 3.17 eV, indirect, from a point near k = (0, 0.83, 0.42) to Γ. The least direct gap is 3.33 eV, at Γ. Here k is in the reciprocal axes of the conventional cell."]}, "run_times": {"this_calculation": ["VASP, vdW-DF3-opt2 single point (20 atoms, 24 k-points, spin-polarised, light settings): 49 s on 32 vCPUs (AMD EPYC).", "The learned potential PET-OMat, finite-difference Hessian to precondition DFT's relaxation, 2 runs (20 atoms): 14 s each on 4 vCPUs (AMD EPYC).", "VASP, vdW-DF3-opt2 relaxation, 2 runs (20 atoms): 2.5 min (96 k-points, 3 steps) and 3.0 min (24 k-points, 5 steps) on 32 vCPUs (AMD EPYC).", "VASP, vdW-DF3-opt2 single point with band energies (20 atoms, 45 k-points, bands at 69 k-points): 95 s on 32 vCPUs (AMD EPYC).", "Together these used 4.3 vCPU-hours."]}}